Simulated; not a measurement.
{"property": "binding energies and charge levels of a defect pair", "host": "monoclinic ZrO₂", "formula": "ZrO2", "space_group": "P2_1/c", "defect": "Ta on a site of Zr next to an interstitial O", "symbol": "Ta_Zr–O_i", "method": "The defects' values and the gaps are calculated by DFT, and not measured. The main ones are the hybrid HSE06's, with PBE0's and r²SCAN's beside them where those were obtained. The program is the DFT code, a plane-wave PAW code, at 420 eV, with one mean-value k-point in each supercell. In every functional the cell is held at r²SCAN's lattice, and the host's sites and the distances between them are r²SCAN's. At each charge r²SCAN relaxed many starts in the small cell (sites, bonds made or broken, spins and random moves), and the best of those in the main cell. HSE06 then relaxed the best few at the charges that might be stable, with further starts where a carrier might settle on one atom. PBE0, whose gap is wider, relaxed HSE06's lowest states again. Charged cells have Kumagai and Oba's correction (Phys. Rev. B 89, 195205), by our own code, with the static permittivity. Band edges are the perfect crystal's in the same functional, a hybrid's from a coarse mesh plus r²SCAN's change to a fine one, and they aren't shifted to the measured gap. As a check of the size, r²SCAN's lowest structures were relaxed again in the large cell. There is no spin–orbit coupling, dispersion term or vibrational energy. Each run's spin is collinear and fixed. Open shells with no net spin were tried only on dangling bonds in a covalent crystal, or where some moments had turned over by themselves. Holes on separate anions were mostly tried only with parallel spins, so their net spin is undecided.", "known_error": "Against 60 measured levels of pairs, most of them in Si and none a deep one in an oxide, this method's HSE06 missed by 0.09 eV on average and by at most 0.42, so close levels or spins may be in the wrong order, and 14 of the 60 came out metastable or at or beyond a band's edge. Against 18 measured binding energies HSE06 missed by 0.21 eV on average and by at most 0.74, nearly always binding too strongly. Other functionals' values weren't checked against measurements. Levels in wide-gap oxides and nitrides are probably less sure, since they move with the share of exact exchange. The large cell moved about 95% of r²SCAN's levels and bindings by 0.09 eV or less, though it tends to move a layered host's further. Searching 61 defects again, with three times the random moves, found a lower state in HSE06 for 5 of them, by 0.2 to 0.5 eV, and at 7 of 183 stable charges.", "definitions": "The two parts are nearest neighbours of their kinds of site, and an interstitial lies beside its partner or on an atom beside it. A binding energy is the separate parts' energy less the pair's, so it's positive where they attract. At a fixed charge the parts share it in the cheapest way that their counted states allow, which may leave a hole (h⁺) or an electron (e⁻) to the crystal. At a given Fermi level each has its own stable charge, and electrons come and go at that level. A neutral defect is the lowest of its neutral state and its charged ones with their carriers given to the crystal, at the band's edge or self-trapped. Each charge has the lowest sites, shape and spin that were found for it, so a level may join states on unlike sites. Levels are thermodynamic. Stable charges, structures and unlabelled values are HSE06's. A level at or just beyond an edge is of a localised state, and may lie inside the real gap, above all where HSE06's is too narrow. Another functional's values are for the same charges, from its own valence band, and may lie outside its own gap. They're left out where no such state was obtained in it, or its lowest isn't counted. A state isn't counted if a carrier has over 30% of its weight spread on the far half of the atoms, so shallow, hydrogen-like levels are missing, and such a donor or acceptor shows as charged across the gap. Nor is one in which the host breaks down at an extreme charge, by joining its anions with more holes than the parts bring or by further atoms leaving their sites, though most that have a milder charge's shape do count, as do most pairs with v_O at +2. Such states weren't searched in full. A state's energy is its cell's less the perfect cell's, with its electrons exchanged at the valence band's top and no reservoir for its atoms. Its nearest atoms are in Å from its middle. An atom's moment is the spin in its share of the cell, which can be a neighbour's dangling bond's. A small v is a vacancy.", "notes_with_values_in_HSE06_unless_they_name_another_method": ["Some of these results are doubtful; see the notes after them."], "band_gap_eV": {"HSE06": 5.21, "PBE0": 5.97, "r2SCAN": 4.16}, "binding_energies": {"at_fixed_charge": [{"reaction": "Ta_Zr(+1) + O_i(+1) → Ta_Zr–O_i(+2)", "binding_eV": {"HSE06": -0.17, "PBE0": -0.17, "r2SCAN": -0.17, "r2SCAN_in_the_large_cell": -0.19}}, {"reaction": "Ta_Zr(+1) + O_i(0) → Ta_Zr–O_i(+1)", "binding_eV": {"HSE06": -0.23, "PBE0": -0.23, "r2SCAN": -0.19, "r2SCAN_in_the_large_cell": -0.21}}, {"reaction": "Ta_Zr(+1) + O_i(-2) → Ta_Zr–O_i(-1)", "binding_eV": {"HSE06": 0.43, "PBE0": 0.44, "r2SCAN": 0.41, "r2SCAN_in_the_large_cell": 0.43}}, {"reaction": "Ta_Zr(0) + O_i(-2) → Ta_Zr–O_i(-2)", "binding_eV": {"HSE06": 0.07, "PBE0": 0.07, "r2SCAN": 0.18, "r2SCAN_in_the_large_cell": 0.18}}], "by_fermi_level_in_HSE06": [{"fermi_level": "the host's own trapped hole's", "reaction": "Ta_Zr(+1) + O_i(+2) + e⁻ → Ta_Zr–O_i(+2)", "doubt": "Undecided, since in HSE06 it would move by -0.7 eV with the rearranged states that aren't counted.", "binding_eV": {"HSE06": -1.0}}, {"fermi_level": "mid-gap", "reaction": "Ta_Zr(+1) + O_i(-2) → Ta_Zr–O_i(-1)", "binding_eV": {"HSE06": 0.43}}, {"fermi_level": "the conduction band's bottom", "reaction": "Ta_Zr(0) + O_i(-2) → Ta_Zr–O_i(-2)", "binding_eV": {"HSE06": 0.07}}], "between_neutral_defects_in_HSE06": {"binding_eV": {"HSE06": 1.88}, "with_their_carriers_in_the_crystal": []}}, "stable_charges_in_HSE06": [2, 1, -1, -2], "charge_transition_levels": [{"transition": "(+2/+1)", "above_valence_band_eV": {"HSE06": 1.01, "PBE0": 1.38, "r2SCAN": 0.34, "r2SCAN_in_the_large_cell": 0.35}, "below_conduction_band_in_HSE06_eV": 4.2}, {"transition": "(+1/-1)", "above_valence_band_eV": {"HSE06": 2.15, "PBE0": 2.53, "r2SCAN": 1.36, "r2SCAN_in_the_large_cell": 1.35}, "below_conduction_band_in_HSE06_eV": 3.06}, {"transition": "(-1/-2)", "above_valence_band_eV": {"HSE06": 4.93, "PBE0": 5.32, "r2SCAN": 4.1, "r2SCAN_in_the_large_cell": 4.12}, "below_conduction_band_in_HSE06_eV": 0.28}], "levels_of_metastable_charges_between": [{"transition": "(+1/0)", "above_valence_band_eV": {"HSE06": 2.45, "r2SCAN": 1.56}, "below_conduction_band_in_HSE06_eV": 2.76}, {"transition": "(0/-1)", "above_valence_band_eV": {"HSE06": 1.84, "r2SCAN": 1.16}, "below_conduction_band_in_HSE06_eV": 3.36}], "parts_alone": {"Ta_Zr": {"stable_charges_in_HSE06": [1, 0], "charge_transition_levels": [{"transition": "(+1/0)", "above_valence_band_eV": {"HSE06": 4.57, "PBE0": 4.96, "r2SCAN": 3.87, "r2SCAN_in_the_large_cell": 3.87}, "below_conduction_band_in_HSE06_eV": 0.64}]}, "O_i": {"stable_charges_in_HSE06": [2, 0, -2], "charge_transition_levels": [{"transition": "(+2/0)", "above_valence_band_eV": {"HSE06": 0.97, "PBE0": 1.35, "r2SCAN": 0.23, "r2SCAN_in_the_large_cell": 0.24}, "below_conduction_band_in_HSE06_eV": 4.24}, {"transition": "(0/-2)", "above_valence_band_eV": {"HSE06": 2.48, "PBE0": 2.86, "r2SCAN": 1.66, "r2SCAN_in_the_large_cell": 1.66}, "below_conduction_band_in_HSE06_eV": 2.73}], "levels_of_metastable_charges_between": [{"transition": "(+2/+1)", "above_valence_band_eV": {"HSE06": 1.0, "PBE0": 1.39, "r2SCAN": 0.15, "r2SCAN_in_the_large_cell": 0.15}, "below_conduction_band_in_HSE06_eV": 4.21}, {"transition": "(+1/0)", "above_valence_band_eV": {"HSE06": 0.95, "PBE0": 1.32, "r2SCAN": 0.32, "r2SCAN_in_the_large_cell": 0.33}, "below_conduction_band_in_HSE06_eV": 4.26}, {"transition": "(0/-1)", "above_valence_band_eV": {"HSE06": 2.93, "PBE0": 3.31, "r2SCAN": 2.01, "r2SCAN_in_the_large_cell": 2.02}, "below_conduction_band_in_HSE06_eV": 2.28}, {"transition": "(-1/-2)", "above_valence_band_eV": {"HSE06": 2.03, "PBE0": 2.42, "r2SCAN": 1.32, "r2SCAN_in_the_large_cell": 1.31}, "below_conduction_band_in_HSE06_eV": 3.17}]}}, "states": [{"method": "HSE06", "charge": 2, "stable_for_fermi_levels_eV": [0.0, 1.01], "net_spin_μB": 1, "structure": "One Ta lies on a 7-fold site of Zr, with 7 O at 1.93 to 2.17 Å. One O lies between the sites, with 1 O at 1.34 Å and 3 Zr at 2.20 to 2.81 Å. Those two atoms are 3.00 Å apart. Its largest moments, in μB, are 0.55 on O, 0.19 on O and 0.17 on O.", "energy_eV": {"HSE06": -6311.802}, "of_which_Kumagai_Oba_correction_eV": 0.44, "nearest_atoms": ["Ta 0.75 1.25 0.38", "O -0.75 -1.25 -0.38", "O -0.97 -0.02 0.11", "O -0.61 2.44 1.07", "O 2.12 2.27 -0.56", "O 1.20 -0.25 1.68", "O 1.70 2.18 1.96", "O -0.18 1.78 -1.41", "O 1.64 -0.30 -0.85", "Zr -2.50 -1.64 0.89", "O -0.78 -2.78 1.24", "O -0.71 -0.67 -2.66", "O -0.24 -3.43 -1.53", "Zr 0.93 -1.90 -2.25", "O -3.37 -0.45 -0.84", "Zr -1.98 0.75 -1.93", "O -3.11 -3.04 -0.59"], "next_state_found": {"method": "HSE06", "higher_by_eV": {"HSE06": 0.22}, "net_spin_μB": 1, "structure": "One Ta lies on a 7-fold site of Zr, with 7 O at 1.95 to 2.35 Å. One O lies between the sites, with 1 O at 1.36 Å and 2 Zr at 2.17 to 2.59 Å. Those two atoms are 2.87 Å apart. Its largest moments, in μB, are 0.54 on O, 0.23 on O and 0.15 on O."}}, {"method": "HSE06", "charge": 1, "stable_for_fermi_levels_eV": [1.01, 2.15], "net_spin_μB": 0, "structure": "One Ta lies on a 7-fold site of Zr, with 7 O at 1.94 to 2.25 Å. One O lies 0.88 Å from a 3-fold site of O, with 1 O at 1.44 Å and 2 Zr at 2.17 to 2.19 Å. Those two atoms are 2.83 Å apart.", "energy_eV": {"HSE06": -6310.797}, "of_which_Kumagai_Oba_correction_eV": 0.139, "nearest_atoms": ["Ta 0.25 0.13 1.39", "O -0.25 -0.13 -1.39", "O -0.74 -0.88 -0.25", "O -0.97 -1.22 2.07", "O -1.36 1.22 0.96", "O 0.85 1.57 2.65", "O 1.66 -0.89 0.37", "O 1.32 -0.86 2.91", "Zr 0.66 -2.10 -1.48", "Zr -2.27 0.60 -0.95", "O 1.26 1.67 0.10", "O 0.00 -1.55 -3.47", "O -1.19 2.24 -1.61", "O 2.25 -0.93 -2.35", "O 1.74 1.63 -2.57", "O -2.91 -0.90 -2.33", "Zr 1.07 0.12 -4.00"], "next_state_found": {"method": "HSE06", "higher_by_eV": {"HSE06": 0.05}, "net_spin_μB": 0, "structure": "One Ta lies on a 7-fold site of Zr, with 7 O at 1.93 to 2.20 Å. One O lies between the sites, with 1 O at 1.44 Å and 3 Zr at 2.12 to 2.71 Å. Those two atoms are 2.94 Å apart."}}, {"method": "HSE06", "charge": 0, "stable_for_fermi_levels_eV": null, "net_spin_μB": 1, "structure": "One Ta lies on a 7-fold site of Zr, with 7 O at 1.95 to 2.31 Å. One O lies between the sites, with 4 O at 2.03 to 2.60 Å and 3 Zr at 2.11 to 2.38 Å. Those two atoms are 3.73 Å apart. Its largest moments, in μB, are 0.58 on O and 0.40 on O.", "energy_eV": {"HSE06": -6308.347}, "of_which_Kumagai_Oba_correction_eV": 0}, {"method": "HSE06", "charge": -1, "stable_for_fermi_levels_eV": [2.15, 4.93], "net_spin_μB": 0, "structure": "One O lies between the sites, with 1 Ta at 2.01 Å, 2 Zr at 2.15 to 2.24 Å and 6 O at 2.29 to 2.78 Å. One Ta lies on a 7-fold site of Zr, with 8 O at 1.96 to 2.48 Å. Those two atoms are 2.01 Å apart. Of the host's other atoms, these have drawn together: Zr–O from 3.75 to 2.80 Å.", "energy_eV": {"HSE06": -6306.505}, "of_which_Kumagai_Oba_correction_eV": 0.001, "nearest_atoms": ["O -0.27 0.94 -0.23", "Ta 0.27 -0.94 0.23", "O -1.03 -0.29 1.54", "O -1.19 -2.24 -0.09", "O -0.14 -0.79 -1.80", "O 2.02 -0.07 -0.63", "Zr -2.18 1.39 0.64", "O 1.10 -2.47 1.62", "Zr 0.77 1.06 -2.21", "O 1.51 0.00 1.91", "O 1.56 -2.70 -0.94", "O -1.37 3.20 0.03", "O 1.62 2.59 -0.95", "O -0.87 2.20 -2.64", "O 1.13 2.65 1.70", "O -3.07 -0.04 -0.70"], "next_state_found": {"method": "HSE06", "higher_by_eV": {"HSE06": 0.05}, "net_spin_μB": 0, "structure": "One O lies between the sites, with 1 Ta at 2.03 Å, 2 Zr at 2.14 to 2.18 Å and 6 O at 2.33 to 2.58 Å. One Ta lies on a 7-fold site of Zr, with 8 O at 1.96 to 2.50 Å. Those two atoms are 2.03 Å apart."}}, {"method": "HSE06", "charge": -2, "stable_for_fermi_levels_eV": [4.93, 5.21], "net_spin_μB": 1, "structure": "One O lies between the sites, with 2 Zr at 2.08 to 2.18 Å, 1 Ta at 2.09 Å and 5 O at 2.34 to 2.59 Å. One Ta lies on a 7-fold site of Zr, with 8 O at 2.05 to 2.37 Å. Those two atoms are 2.09 Å apart. Of the host's other atoms, these have drawn together: O–Zr from 3.75 to 2.81 Å. Its largest moments, in μB, are 0.67 on Ta.", "energy_eV": {"HSE06": -6301.577}, "of_which_Kumagai_Oba_correction_eV": 0.147, "nearest_atoms": ["O -0.30 -0.97 -0.24", "Ta 0.30 0.97 0.24", "O -1.04 0.24 1.61", "O -1.25 2.30 -0.05", "Zr -2.13 -1.35 0.67", "O -0.15 0.79 -1.84", "O 2.02 0.00 -0.64", "Zr 0.72 -1.07 -2.17", "O 1.04 2.55 1.75", "O 1.51 0.00 1.96", "O 1.51 2.67 -0.88", "O -1.41 -3.21 0.09", "O 1.59 -2.63 -0.89", "O -0.92 -2.22 -2.60", "O 1.09 -2.65 1.75"], "next_state_found": {"method": "HSE06", "higher_by_eV": {"HSE06": 0.05}, "net_spin_μB": 1, "structure": "One O lies between the sites, with 1 Ta at 2.08 Å, 2 Zr at 2.13 to 2.14 Å and 6 O at 2.35 to 2.65 Å. One Ta lies on a 7-fold site of Zr, with 8 O at 2.06 to 2.42 Å. Those two atoms are 2.08 Å apart. Its largest moments, in μB, are 0.69 on Ta."}}, {"method": "HSE06", "charge": -3, "stable_for_fermi_levels_eV": null, "net_spin_μB": 0, "structure": "One O lies between the sites, with 1 Ta at 2.10 Å, 3 Zr at 2.14 to 2.31 Å and 5 O at 2.32 to 2.77 Å. One O lies between the sites, with 4 Zr at 2.05 to 2.70 Å, 1 Ta at 2.19 Å and 7 O at 2.32 to 2.63 Å. One Ta lies 0.51 Å from a 7-fold site of Zr, with 7 O at 1.99 to 2.53 Å and 1 Zr at 2.63 Å. A 3-fold site of O is empty, 1.23 Å from the O, 1.14 Å from the O and 1.67 Å from the Ta.", "energy_eV": {"HSE06": -6296.183}, "of_which_Kumagai_Oba_correction_eV": 0.436}, {"method": "HSE06", "charge": -4, "stable_for_fermi_levels_eV": null, "net_spin_μB": 1, "structure": "One O lies between the sites, with 1 Ta at 1.99 Å, 3 Zr at 2.11 to 2.69 Å and 6 O at 2.31 to 2.66 Å. One O lies between the sites, with 4 Zr at 2.03 to 2.71 Å and 5 O at 2.37 to 2.60 Å. One Ta lies on a 7-fold site of Zr, with 7 O at 1.99 to 2.31 Å. A 4-fold site of O is empty, 1.43 Å from the O, 1.42 Å from the O and 1.98 Å from the Ta. Its largest moments, in μB, are 0.35 on Ta and 0.19 on Zr.", "energy_eV": {"HSE06": -6290.37}, "of_which_Kumagai_Oba_correction_eV": 0.916}, {"method": "HSE06", "charge": -5, "stable_for_fermi_levels_eV": null, "net_spin_μB": 0, "structure": "One O lies between the sites, with 1 Ta at 1.98 Å, 3 Zr at 2.09 to 2.74 Å and 6 O at 2.31 to 2.70 Å. One O lies between the sites, with 4 Zr at 2.03 to 2.61 Å and 5 O at 2.41 to 2.57 Å. One Ta lies 0.32 Å from a 7-fold site of Zr, with 7 O at 1.98 to 2.44 Å. A 4-fold site of O is empty, 1.42 Å from the O, 1.48 Å from the O and 1.88 Å from the Ta.", "energy_eV": {"HSE06": -6285.212}, "of_which_Kumagai_Oba_correction_eV": 1.521}], "search": {"charges_tried": [-5, -4, -3, -2, -1, 0, 1, 2], "r2SCAN_relaxations_in_the_small_cell": 539, "r2SCAN_relaxations_in_the_main_cell": 63, "HSE06_relaxations": 43}, "host_crystal": {"lattice": "relaxed in r²SCAN", "primitive_cell_Å": ["5.1540 0.0000 -0.0098", "0.0000 5.2256 0.0000", "-0.8618 0.0000 5.2606"], "atoms_Å": ["Zr 0.9036 0.2201 1.5249", "Zr 3.3885 5.0055 3.7259", "Zr 3.8195 2.8328 1.0956", "Zr 0.4727 2.3927 4.1552", "O -0.1904 3.8812 2.7459", "O 4.4826 1.3444 2.5049", "O 4.0516 1.2684 5.1352", "O 0.2405 3.9572 0.1156", "O 1.6574 0.8734 3.4432", "O 2.6348 4.3522 1.8076", "O 2.2039 3.4861 4.4379", "O 2.0883 1.7394 0.8129"], "static_permittivity_in_r2SCAN_xx_yy_zz": [22.5, 21.0, 16.8], "supercells": {"small": {"atoms": 72, "nearest_image_Å": 9.6}, "main": {"atoms": 144, "nearest_image_Å": 12.5, "matrix": [[-1, -2, -1], [1, -2, 1], [-2, 1, 1]], "k_point": [0.23, -0.23, 0.208]}, "large": {"atoms": 288, "nearest_image_Å": 16}}}, "notes_on_the_results": {"notes_with_values_in_HSE06_unless_they_name_another_method": ["Ta_Zr–O_i(+1) was, in r²SCAN, 0.27 eV lower with its parts further apart, which isn't counted.", "Ta_Zr–O_i(-2) was, in HSE06, 0.11 eV lower with its parts further apart, which isn't counted.", "Ta_Zr(+3) has a state in which atoms of the host have joined or left their sites to take the further holes, which isn't counted. It would lie under the less positive charges for a Fermi level below 0.52 eV.", "In HSE06 the host traps a hole by itself, 0.17 eV from the band's edge, so a further one that a defect holds no more than 0.05 eV deeper isn't counted."]}, "run_times": ["search of many r²SCAN relaxations, four at a time, in the small cell, 12 runs (72 to 73 atoms): 673 to 2,226 s each on 16 vCPUs (AMD EPYC).", "r²SCAN relaxation, in the main cell, 64 runs: 39 to 605 s each on 8 vCPUs (AMD EPYC, Intel Xeon).", "HSE06 band edges, in the primitive cell (12 atoms): 15 s on 32 vCPUs (AMD EPYC).", "r²SCAN band edges, in the primitive cell, 2 runs (12 atoms): 4 to 33 s each on 32 vCPUs (AMD EPYC).", "HSE06 relaxation, in the main cell, 44 runs: 6 to 25 s each on one H100.", "r²SCAN relaxation, in the large cell, 6 runs: 4 to 11 s each on one H100.", "PBE0 relaxation, in the main cell, 6 runs: 7 to 15 s each on one H100.", "PBE0 band edges, in the primitive cell (12 atoms): 13 s on 32 vCPUs (AMD EPYC)."]}